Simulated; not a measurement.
{"formula": "Sr2Au3Zn4Ga", "space_group": "P-4m2", "property": "electric field gradients and quadrupole couplings", "method": {"name": "r²SCAN", "program": "dft", "known_error": "These runs use's own PAW data, which differ from the ground state's."}, "notes": ["The gradients are for atoms at rest. Vzz is the tensor's principal value of largest size. A coupling is the size of eQVzz/h, for the isotope's tabulated quadrupole moment Q (Stone, IAEA, INDC(NDS)-0833, 2021). A site's number counts its element's sites in the structure's order.", "Spin–orbit coupling is left out, which can move the gradients at and beside Au. In our tests it moved some heavy elements' by next to nothing, and Bi's in Bi₂Se₃ by over half."], "caution": "Some of these results are doubtful; see the notes after them.", "structure": {"cell": {"a": 4.408, "c": 10.802}, "sites": [["Sr", "2g", 0, 0.5, 0.247], ["Au", "1a", 0, 0, 0], ["Au", "2g", 0, 0.5, 0.6321], ["Zn", "1c", 0.5, 0.5, 0.5], ["Zn", "1d", 0, 0, 0.5], ["Zn", "2g", 0, 0.5, 0.8718], ["Ga", "1b", 0.5, 0.5, 0]], "relaxed_in": "r²SCAN", "starting_structure": "a calculated one from the Alexandria database"}, "values": {"sites": {"Sr": {"Vzz_1e21_V_per_m2": 2.04, "asymmetry": 0.3, "isotope": "87Sr", "quadrupole_coupling_size_MHz": 15.0, "highest_NQR_line_MHz": 2.49}, "Au1": {"Vzz_1e21_V_per_m2": 10.2, "asymmetry": 0.0, "Vzz_axis": "along c", "isotope": "197Au", "quadrupole_coupling_size_MHz": 135, "highest_NQR_line_MHz": 67.3}, "Au2": {"Vzz_1e21_V_per_m2": -11.2, "asymmetry": 0.19, "Vzz_axis": "along c (towards a neighbouring Zn)", "isotope": "197Au", "quadrupole_coupling_size_MHz": 148, "highest_NQR_line_MHz": 74.4}, "Zn1": {"Vzz_1e21_V_per_m2": 0.75, "asymmetry": 0.0, "isotope": "67Zn", "quadrupole_coupling_size_MHz": 2.2, "highest_NQR_line_MHz": 0.661}, "Zn2": {"Vzz_1e21_V_per_m2": null}, "Zn3": {"Vzz_1e21_V_per_m2": -1.73, "asymmetry": 0.35, "isotope": "67Zn", "quadrupole_coupling_size_MHz": 5.11, "highest_NQR_line_MHz": 1.5}, "Ga": {"Vzz_1e21_V_per_m2": -5.28, "asymmetry": 0.0, "isotope": "69Ga", "quadrupole_coupling_size_MHz": 21.8, "highest_NQR_line_MHz": 10.9}}}, "ground_state": {"method": "r²SCAN", "program": "dft", "energy_above_hull_meV_per_atom": 16, "magnetic_order": "none"}, "notes_on_the_results": {"notes": ["In 10²¹ V/m², Vzz comes out as +0.26 (asymmetry 0.00) at Zn2. That isn't given as a value, since it changes much with the k-points.", "By Löwdin's projections in the DFT code, Au1's d orbitals hold 9.71 electrons, and dxy + dx²−y² − (dxz + dyz)/2 − dz² is −0.01, with z along the axis of Vzz; Au2's d orbitals hold 9.74 electrons, and dxy + dx²−y² − (dxz + dyz)/2 − dz² is 0.00, with z along the axis of Vzz. These counts move charge from anions to cations, so they compare only between sites with like neighbours, and to about 0.03 electron. A positive imbalance makes Vzz more positive, but uneven p orbitals, which aren't counted, often outweigh it.", "The gradient at Au1 and Au2 is less sure than the known error says. Those of linear gold(I) were 11 to 38% too small, and those of square-planar gold(III) up to 1.9 mm/s off, most of all where the measured one is near zero.", "At Sr, Zn1, Zn3 and Ga, a coarser mesh of k-points may change the gradient by up to a quarter, or by 0.04 × 10²¹ V/m² where it is small."]}, "run_times": {"this_property": ["r²SCAN single point with electric field gradients (10 atoms, 1,960 k-points): 2.6 min on 4 vCPUs (Intel Xeon).", "r²SCAN single point with electric field gradients on a coarser k-mesh as a check (10 atoms, 864 k-points): 42 s on 4 vCPUs (Intel Xeon).", "r²SCAN single point (10 atoms, 432 k-points): 37 s on 4 vCPUs (AMD EPYC).", "Together these used 16 vCPU-minutes."]}}